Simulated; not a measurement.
{"formula": "Sr6CaSn(BO3)6", "space_group": "R-3", "property": "surface energy and band edges", "of": {"face": "(1 0 -1 1)", "terminations": ["O, with B at 0.20 Å beneath it as cut", "Sr, with 2 O at 0.25 Å beneath it as cut"]}, "method": {"name": "r²SCAN on a slab, with HSE06 for the band edges that are marked so", "program": "dft", "known_error": "In our tests on ten faces, ionisation energies were on average 0.4 eV off in HSE06 and 0.8 in r²SCAN, and up to 1.1 and 1.7 too low (MgO), and seven faces' affinities 0.3 and 0.4 eV off on average, and up to 0.9 and 1.2; the surface energy is untested."}, "notes": ["The band edges are the crystal's own, and leave out the face's states in the gap, which either side may hold.", "The cut breaks 13.8 Sr–O (2.50 to 2.83 Å), 3.5 Ca–O (2.36 Å) and 1.7 B–O (1.41 Å) bonds per nm², for the two new faces together.", "The slab's two sides differ, so its energy and stress are their means, and any pair of numbers is in the order of the terminations.", "The slab is bare and stoichiometric. A learned potential (PET-OMat) chose its cut and starting positions, from which r²SCAN relaxed it, with its middle held. A reconstruction may have been missed.", "The values leave out spin–orbit coupling.", "The remaining notes are on the crystal's structure and ground state.", "The gap in r²SCAN is typically 20 to 30% too narrow, by our tests."], "caution": "Some of these results are doubtful; see the notes after them.", "structure": {"cell": {"a": 12.309, "c": 9.203}, "sites": [["Sr", "18f", 0.034, 0.466, 0.3078], ["Ca", "3a", 0, 0, 0], ["Sn", "3b", 0, 0, 0.5], ["B", "18f", 0.0575, 0.1929, 0.2402], ["O", "18f", 0.0091, 0.2636, 0.188], ["O", "18f", 0.031, 0.8675, 0.1598], ["O", "18f", 0.0362, 0.1587, 0.388]], "relaxed_in": "r²SCAN", "starting_structure": "a calculated one from the Materials Cloud three-dimensional crystals database, as copied in the data set Massive Atomic Diversity", "slab": {"atoms": 96, "thickness_A": 20.9, "surface_cell": {"a": 7.74, "b": 7.74, "gamma": 105.3}}}, "values": {"mean_surface_energy_J_per_m2": 1.04, "ionisation_energy_eV": [6.72, 4.93], "electron_affinity_eV": [1.97, 0.18], "ionisation_energy_hse06_eV": [7.54, 5.74], "electron_affinity_hse06_eV": [1.66, -0.14], "filled_surface_states_above_valence_top_eV": 0.66, "empty_surface_states_below_conduction_bottom_eV": 0.58, "mean_tensile_surface_stress_averaged_over_directions_N_per_m": 0.0, "outer_atoms_move_out_from_slab_middle_A": [{"O": -0.21}, {"Sr": -0.25}]}, "ground_state": {"method": "r²SCAN", "program": "dft", "energy_above_hull_meV_per_atom": 0, "magnetic_order": "none"}, "notes_on_the_results": {"notes": ["Relaxing moves O atoms by up to 1.4 Å, so the values are of a face that has rearranged, and may no longer end as it was cut.", "The lowest of the face's empty states lies only 0.76 eV under the lower of the two vacuum levels. If it's on that side, it may reach well outside the face.", "The face's states suggest that broken B–O bonds are left dangling, and a face that rebonds can have a far lower energy and other band edges."]}, "run_times": {"this_property": ["The learned potential PET-OMat, first guess at the structure, which DFT may not use (32 atoms): 12 s on 4 vCPUs (AMD EPYC).", "The learned potential PET-OMat, screening and relaxations of candidate slabs, 5 runs: from 13 s (at most 128 atoms) to 21 min (at most 128 atoms, 12 faces) on 16 vCPUs (AMD EPYC), summing to 46 min.", "r²SCAN relaxation in a fixed cell, 6 runs (cell with vacuum): from 37 s (64 atoms, 6 k-points, 6 steps) to 3.3 min (256 atoms, 3 k-points, 7 steps) on 16 vCPUs (AMD EPYC), summing to 9.3 min.", "r²SCAN single point, 10 runs (cell with vacuum): from 17 s (64 atoms, 4 k-points) to 1.9 min (256 atoms, 3 k-points) on 16 vCPUs (AMD EPYC), summing to 8.5 min.", "r²SCAN single point, 3 runs (32 atoms): from 21 s (30 k-points) to 28 s (36 k-points) on 4 vCPUs (AMD EPYC), summing to 73 s.", "r²SCAN single point with band energies, 3 runs (cell with vacuum): from 91 s (96 atoms, 9 k-points, bands at 17 k-points) to 5.9 min (256 atoms, 3 k-points, bands at 11 k-points) on 16 vCPUs (AMD EPYC), summing to 9.7 min.", "r²SCAN single point with band energies (32 atoms, 3×3×3 k-mesh, bands at 1 k-point): 15 s on 4 vCPUs (AMD EPYC).", "HSE06 single point with band energies (32 atoms, 3×3×3 k-mesh, bands at 1 k-point): 32 s on 16 vCPUs (AMD EPYC).", "HSE06 single point, 3 runs (cell with vacuum): from 48 s (64 atoms, 4 k-points) to 5.5 min (160 atoms, 2 k-points) on 16 vCPUs (AMD EPYC), summing to 7.4 min.", "Together these used 22 vCPU-hours.", "These runs were for 3 cuts of its faces together."]}}